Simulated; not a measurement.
{"title": "Dissociative adsorption, on bare monoclinic HfO₂(-111): Sn(NMe₂)₄ dissociates at its bond to NMe₂", "sort": "dissociative adsorption", "process": "Steps of this sort occur in chemical vapour and atomic layer deposition. These molecules and this surface are one of many combinations that were calculated for comparison, and need not be a working process.", "equation": "Sn(NMe₂)₄ → Sn(NMe₂)₃* + NMe₂*", "notation": "A star marks what is bound to the surface. NMe₂ is dimethylamido.", "surface": "bare monoclinic HfO₂(-111)", "molecules": ["Sn(NMe₂)₄, tetrakis(dimethylamido)tin (TDMASn)"], "series": [{"series": "on several surfaces: Sn(NMe₂)₄ dissociates at its bond to NMe₂", "what_changes": "the surface", "here": "bare monoclinic HfO₂(-111)"}, {"series": "on bare monoclinic HfO₂(-111): M(NMe₂)₄ dissociates at its bond to NMe₂", "what_changes": "the central atom M", "here": "Sn"}], "method": {"slab": "The slab was cut from the bulk crystal, with 3 trilayers, of which the lowest is held. Its back is bare and relaxed. The cell has r²SCAN+rVV10's own lattice constants. For this record DFT relaxed all but the 36 held atoms of the slab's 108 (Hf₃₆O₇₂), in a periodic cell of 11.87 by 12.09 Å at 114° (1.31 nm²) that is 27.5 Å high.", "dft": "Plane-wave PAW DFT in our DFT code, with a cutoff of 540 eV (around which the plane waves fade out), the Γ point alone, Gaussian smearing of 0.01 eV and a dipole correction. Each gas is one molecule in a box, at the same cutoff. Structures were converged on r²SCAN+rVV10's own forces, to 0.03 eV/Å unless a doubt says otherwise, by our optimiser, in which a learned potential only chooses the next point. Each energy is then a single point with a search for lower electronic states, magnetic ones included. The values in HSE06-D3(BJ), rev-vdW-DF2, RPBE and ωB97M-V are such single points on r²SCAN+rVV10's structures, and not those methods' own minima or saddles. RPBE has no dispersion term, so can put a state that dispersion binds, as it does a large adsorbed molecule, far too high.", "search": "Paths were searched with the potential PET-MAD (PET-MAD-S 1.6, learned from r²SCAN without spin), with D3(BJ) added. From 16 choices of reacting atoms it relaxed 224 poses with the bonds half made, tried to climb from 37 of them to saddles, and drove the bonds from 20 other starts, and found 18 paths, repeats included. The choices were of these sorts: with the molecule's Sn brought to an O atom bonded to two Hf, and its N to a Hf atom bonded to six O, across the bond between those; with the molecule's Sn brought to an O atom bonded to two Hf, and its N to a Hf atom bonded to six O; with the molecule's Sn brought to an O atom bonded to three Hf, and its N to a Hf atom bonded to six O, across the bond between those; with the molecule's Sn brought to an O atom bonded to three Hf, and its N to a Hf atom bonded to six O; with the molecule's Sn brought to an O atom bonded to four Hf, and its N to a Hf atom bonded to six O; with the molecule's Sn brought to an O atom bonded to four Hf, and its N to a Hf atom bonded to six O, across the bond between those. A second learned potential made 182 further searches for saddles and relaxed 200 poses of the adsorbed gas. 5 of the lowest paths were then tried in DFT. The record gives one that runs downhill from the gas if there is one, and otherwise the lowest, preferring those without side reactions. Each saddle has a negative curvature in DFT, and was followed down on both sides. A lower path, or another reaction altogether, may exist. Any barrier between the gas and the path's start wasn't searched for in DFT.", "zero_point_terms": "They are harmonic, from the vibrations of 15 atoms at and around the reacting bonds, with all the others held. Each is for r²SCAN+rVV10's own states, and needn't suit a method whose value is between others. None is given for a value whose free molecule isn't wholly among those atoms. ", "warnings": "The optimiser's points go through the program's interface for dynamics, which can warn of a trajectory's energy whenever the search jumps to an unrelated structure. A real change of electronic state at a given structure shows against its single point, and is then listed as a doubt."}, "known_errors": ["This sort of step missed our check against measurements. Against 2 measured activation energies of water's and methanol's sticking on Si(001), with zero-point terms added, r²SCAN+rVV10 was off by 0.45 eV on average (123% of their mean size), and too low in each. On the same structures the error was 0.27 eV (74%) in HSE06-D3(BJ), 0.33 eV (92%) in rev-vdW-DF2, 0.15 eV (40%) in RPBE. An apparent activation energy of sticking is only a rough measure of the saddle's energy from the gas. No precursor was checked.", "In 97 random steps of this kind, searched with one potential, a second search with twice the tries found a path more than 0.1 eV lower, or one with no barrier, in 16, where barriers averaged 0.9 eV. Three slower ones hadn't ended, and neither search can find a mechanism that wasn't among its routes.", "On our structures, mostly of non-metals, VASP's single points repeated 133 of r²SCAN+rVV10's barriers to 0.008 eV on average (1% of their mean size), and 159 reaction energies to 0.012 eV (1%). A finer k-mesh moved such values by under 0.01 eV on average (under 1%), and by 0.17 eV at most.", "Energies are electronic ones, extrapolated to no smearing, with no zero-point, thermal or entropy terms and no spin–orbit coupling. They hold for this slab and coverage, and the slab's size wasn't varied for this case."], "doubts": ["Some of these results are doubtful; see the notes after them."], "reacting_bonds": {"site_and_mechanism": "with the molecule's Sn brought to an O atom bonded to two Hf, and its N to a Hf atom bonded to six O, across the bond between those", "bonds_to_form": ["Sn109–O107", "N111–Hf97"], "bonds_to_break": ["Sn109–N111"], "bonds_free_to_break_or_stay": ["O107–Hf97"]}, "outcome": "One saddle was found on the path.", "values": [{"quantity": "barrier, for a later part of the step", "definition": "The energy of the saddle less that of the adsorbed complex. The path itself starts 0.56 eV above the latter, and no barrier between those two was calculated.", "eV": {"r²SCAN+rVV10": 0.59, "HSE06-D3(BJ)": 0.64, "rev-vdW-DF2": 0.51, "RPBE": 0.66, "ωB97M-V": 0.63}, "agreement": "The slab's 4 methods with dispersion span 0.13 eV, or 22% of r²SCAN+rVV10's value.", "zero_point_term_to_add_eV": {"r²SCAN+rVV10": -0.03}}, {"quantity": "saddle's energy from the gas, for a later part of the step", "definition": "The energy of the saddle less that of the reactants apart. It's negative where the saddle lies below the gas's level.", "eV": {"r²SCAN+rVV10": -2.89, "HSE06-D3(BJ)": -2.88, "rev-vdW-DF2": -2.27, "RPBE": 0.9, "ωB97M-V": -2.98}, "agreement": "The slab's 4 methods with dispersion agree on the sign, and span 0.71 eV, or 25% of r²SCAN+rVV10's value. RPBE, without dispersion, has the opposite sign to r²SCAN+rVV10."}, {"quantity": "reverse barrier, for a part of the step", "definition": "The energy of the saddle less that of the path's end.", "eV": {"r²SCAN+rVV10": 0.07, "HSE06-D3(BJ)": 0.14, "rev-vdW-DF2": 0.06, "RPBE": 0.07, "ωB97M-V": 0.11}, "agreement": "The slab's 4 methods with dispersion span 0.08 eV.", "zero_point_term_to_add_eV": {"r²SCAN+rVV10": -0.02}}, {"quantity": "largest rise", "definition": "Each method's own largest rise from one state to a later one, between the reactants and the products, among the states that it calculated. In r²SCAN+rVV10 it's from the adsorbed complex to the saddle.", "eV": {"r²SCAN+rVV10": 0.59, "HSE06-D3(BJ)": 0.64, "rev-vdW-DF2": 0.51, "RPBE": 0.9, "ωB97M-V": 0.63}, "agreement": "The slab's 4 methods with dispersion span 0.13 eV, or 22% of r²SCAN+rVV10's value.", "zero_point_term_to_add_eV": {"r²SCAN+rVV10": -0.03}}, {"quantity": "adsorption energy", "definition": "The energy of the adsorbed complex less that of the reactants apart. It's negative where the gas binds, before it reacts. Only places near the reacting sites were searched.", "eV": {"r²SCAN+rVV10": -3.48, "HSE06-D3(BJ)": -3.51, "rev-vdW-DF2": -2.78, "RPBE": 0.24, "ωB97M-V": -3.61}, "agreement": "The slab's 4 methods with dispersion agree on the sign, and span 0.83 eV, or 24% of r²SCAN+rVV10's value. RPBE, without dispersion, has the opposite sign to r²SCAN+rVV10."}, {"quantity": "reaction energy", "definition": "The energy of the path's end less that of the reactants apart. It's negative where the step releases energy. The product is the minimum in which this path ends, and may not be the lowest.", "eV": {"r²SCAN+rVV10": -2.96, "HSE06-D3(BJ)": -3.02, "rev-vdW-DF2": -2.33, "RPBE": 0.83, "ωB97M-V": -3.1}, "agreement": "The slab's 4 methods with dispersion agree on the sign, and span 0.77 eV, or 26% of r²SCAN+rVV10's value. RPBE, without dispersion, has the opposite sign to r²SCAN+rVV10."}, {"quantity": "reaction energy to the lowest product found", "definition": "The same equation's energy, to the lowest product of a separate search over sites and conformers, which a learned potential proposed and DFT relaxed. No path to that product was calculated. This case's series take this value. Its route or site, before it relaxed: with the molecule's Sn brought to an O atom bonded to two Hf, and its N to a Hf atom bonded to six O. In it Hf92 is bonded to N111, O104, O85, O95, O102, O80 and O71; O107 is bonded to Sn109, Hf83 and Hf97; Sn109 is bonded to O107, N120, N129, N138 and O100; N111 is bonded to C110, C112 and Hf92.", "eV": {"r²SCAN+rVV10": -3.73, "HSE06-D3(BJ)": -3.83, "rev-vdW-DF2": -3.09, "RPBE": -0.28, "ωB97M-V": -3.84}, "agreement": "The slab's 4 methods with dispersion agree on the sign, and span 0.75 eV, or 20% of r²SCAN+rVV10's value. RPBE, without dispersion, has the same sign as r²SCAN+rVV10."}], "notes": ["No rate is given, since the barrier or the vibrations that were calculated don't support one."], "states": {"about": "All of these are r²SCAN+rVV10's, unless a key names another method. An atom's number is its place in the cell, and a bonded neighbour is any atom within about 1.3 times the sum of the covalent radii, which at a saddle can be a mere contact. Energies count from the surface before the step, with any arriving gas far away. An imaginary wavenumber is from DFT's curvature along a direction that the optimiser's model gave, so its size is a lower limit. A slab's gap and edges are those of the whole thin slab at its k-points, surface states and underside included, so they aren't the material's own. Where a molecule has no bound empty level, its LUMO is a state of its box. The dipole is the whole cell's, and is positive where its positive end is on top.", "in_order": [{"state": "the surface before the step", "is": "a minimum", "lengths_Å": {"O107–Hf97": 1.97}, "bonded_neighbours_Å": {"Hf97": "O107 1.97, O73 1.99, O94 2.11, O76 2.24, O100 2.26, O103 2.26", "O107": "Hf83 1.97, Hf97 1.97"}, "bader_charges_e": {"Hf97": 2.69, "O107": -1.25}, "gap_eV": {"r²SCAN+rVV10": 4.56, "HSE06-D3(BJ)": 5.67}, "band_edges_from_the_vacuum_eV": {"r²SCAN+rVV10": {"highest_filled": -6.86, "lowest_empty": -2.3}, "HSE06-D3(BJ)": {"highest_filled": -7.54, "lowest_empty": -1.87}}, "dipole_e_Å": 0.0}, {"state": "the arriving gas", "is": "a molecule of SnC₈H₂₄N₄", "lengths_Å": {"Sn109–N111": 2.03}, "bonded_neighbours_Å": {"Sn109": "N111 2.03, N129 2.03, N138 2.03, N120 2.03", "N111": "C110 1.45, C112 1.45, Sn109 2.03"}, "bader_charges_e": {"Sn109": 2.14, "N111": -1.23}, "homo_lumo_gap_eV": {"r²SCAN+rVV10": 3.89, "HSE06-D3(BJ)": 4.82}}, {"state": "the adsorbed complex", "is": "a minimum off the path, the lowest that was found with the gas whole, which may lie at another site", "energy_eV": -3.48, "lengths_Å": {"Sn109–N111": 2.21, "N129–Hf97": 2.28, "N111–Hf93": 2.35}, "bonded_neighbours_Å": {"Hf93": "O86 2.08, O105 2.09, O72 2.10, O96 2.12, O81 2.24, O100 2.30, N111 2.35", "Hf97": "O94 2.07, O73 2.08, O107 2.14, O76 2.16, O103 2.18, O100 2.35, N129 2.28", "Sn109": "N138 2.05, N120 2.07, N129 2.16, N111 2.21, O107 2.24, O100 2.42", "N111": "C112 1.46, C110 1.48, Sn109 2.21, Hf93 2.35", "N129": "C128 1.47, C130 1.47, Sn109 2.16, Hf97 2.28"}, "bader_charges_e": {"Hf93": 2.7, "Hf97": 2.7, "Sn109": 2.3, "N111": -1.22, "N129": -1.24, "sum over the atoms from the gas": 0.04}, "gap_eV": {"r²SCAN+rVV10": 2.61, "HSE06-D3(BJ)": 3.67}, "dipole_e_Å": 0.28, "other_bonds_since_the_reactants": "Hf93–N111, Hf97–N129 and O100–Sn109 formed"}, {"state": "the path's start", "is": "a minimum", "energy_eV": -2.92, "lengths_Å": {"Sn109–O107": 2.02, "N111–Hf97": 2.3, "Sn109–N111": 2.49, "O107–Hf97": 2.29}, "other_bonds_since_the_reactants": "Hf89–N138 and Hf92–N120 formed"}, {"state": "the saddle", "is": "a saddle", "energy_eV": -2.89, "lengths_Å": {"Sn109–O107": 1.99, "N111–Hf97": 2.21, "Sn109–N111": 2.91, "O107–Hf97": 2.34}, "angles_deg": {"N111–Sn109–O107": 61, "Hf97–O107–Sn109": 115, "Sn109–N111–Hf97": 90, "O107–Hf97–N111": 70}, "imaginary_wavenumber_per_cm": 43, "bonded_neighbours_Å": {"Hf97": "O94 2.07, O73 2.12, O103 2.19, O76 2.20, O100 2.28, O107 2.34, N111 2.21", "O107": "Sn109 1.99, Hf83 2.08, Hf97 2.34", "Sn109": "O107 1.99, N129 2.05, N138 2.16, N120 2.19", "N111": "C110 1.46, C112 1.47, Hf97 2.21"}, "bader_charges_e": {"Hf97": 2.71, "O107": -1.29, "Sn109": 2.14, "N111": -1.2, "sum over the atoms from the gas": 0.02}, "gap_eV": {"r²SCAN+rVV10": 2.65, "HSE06-D3(BJ)": 3.57}, "dipole_e_Å": 0.84, "other_bonds_since_the_reactants": "Hf89–N138 and Hf92–N120 formed"}, {"state": "the path's end", "is": "a minimum", "energy_eV": -2.96, "lengths_Å": {"Sn109–O107": 1.98, "N111–Hf97": 2.13, "Sn109–N111": 3.66, "O107–Hf97": 2.42}, "bonded_neighbours_Å": {"Hf97": "O94 2.09, O73 2.14, O76 2.18, O103 2.18, O100 2.30, O107 2.42, N111 2.13", "O107": "Sn109 1.98, Hf83 2.13, Hf97 2.42", "Sn109": "O107 1.98, N129 2.02, N120 2.15, N138 2.15", "N111": "C110 1.45, C112 1.46, Hf97 2.13"}, "bader_charges_e": {"Hf97": 2.69, "O107": -1.29, "Sn109": 2.16, "N111": -1.22, "sum over the atoms from the gas": 0.04}, "gap_eV": {"r²SCAN+rVV10": 2.14, "HSE06-D3(BJ)": 3.1}, "dipole_e_Å": 0.81, "other_bonds_since_the_reactants": "Hf89–N138 and Hf92–N120 formed"}]}, "structures": {"about": "Positions in Å of the reacting groups and the atoms that hold them, with the vacuum along +z. The slab is periodic in its plane, so two bonded atoms may be printed a cell apart. The minima and saddles are r²SCAN+rVV10's.", "the path's start": "O73 0.36 9.92 12.38; O76 -2.36 10.92 12.68; Hf83 2.14 9.05 13.18; Hf89 2.66 13.07 13.42; Hf92 5.09 10.58 13.75; O94 0.69 12.46 13.66; Hf97 -0.58 10.87 13.98; O100 -1.73 8.93 14.25; O103 -1.69 12.75 14.30; O107 1.41 10.09 14.80; Sn109 2.00 11.22 16.36; C110 -1.59 11.62 16.92; N111 -0.47 10.91 16.29; C112 -0.47 9.56 16.89; H113 -1.61 11.46 18.00; H114 -2.55 11.24 16.53; H115 -1.58 12.69 16.71; H116 0.23 8.90 16.39; H117 -1.47 9.10 16.81; H118 -0.22 9.60 17.96; C119 5.20 11.29 16.87; N120 4.13 10.55 16.16; C121 4.12 9.17 16.70; H122 5.58 12.11 16.26; H123 6.04 10.60 17.04; H124 4.90 11.69 17.85; H125 4.11 9.14 17.79; H126 3.26 8.61 16.33; H127 5.03 8.64 16.38; C128 0.81 11.97 19.06; N129 2.01 11.46 18.42; C130 2.77 10.69 19.38; H131 1.10 12.66 19.87; H132 0.20 12.53 18.36; H133 0.19 11.18 19.50; H134 2.88 11.28 20.30; H135 3.77 10.47 19.03; H136 2.29 9.74 19.66; C137 3.32 13.97 16.52; N138 2.24 13.29 15.77; C139 1.00 14.02 16.14; H140 4.28 13.55 16.27; H141 3.17 13.87 17.61; H142 3.31 15.03 16.27; H143 0.11 13.46 15.82; H144 1.03 15.03 15.73; H145 0.92 14.12 17.23", "the saddle": "O73 0.37 9.91 12.40; O76 -2.36 10.93 12.68; Hf83 2.14 9.05 13.19; Hf89 2.66 13.07 13.41; Hf92 5.10 10.58 13.74; O94 0.69 12.47 13.66; Hf97 -0.60 10.88 14.00; O100 -1.73 8.91 14.21; O103 -1.69 12.76 14.30; O107 1.43 10.10 14.84; Sn109 2.21 11.18 16.32; C110 -1.84 11.46 16.83; N111 -0.68 10.82 16.21; C112 -0.57 9.49 16.83; H113 -1.83 11.33 17.92; H114 -2.79 11.02 16.48; H115 -1.89 12.53 16.60; H116 0.17 8.88 16.32; H117 -1.53 8.95 16.77; H118 -0.30 9.56 17.89; C119 5.35 11.34 16.85; N120 4.30 10.55 16.17; C121 4.36 9.17 16.73; H122 5.64 12.20 16.25; H123 6.24 10.71 16.96; H124 5.07 11.68 17.85; H125 4.43 9.17 17.82; H126 3.49 8.59 16.44; H127 5.26 8.66 16.36; C128 0.74 11.81 18.93; N129 2.00 11.37 18.35; C130 2.77 10.63 19.33; H131 0.94 12.57 19.70; H132 0.09 12.24 18.17; H133 0.19 10.99 19.41; H134 2.81 11.22 20.26; H135 3.79 10.48 19.00; H136 2.33 9.65 19.58; C137 3.34 13.98 16.51; N138 2.28 13.26 15.77; C139 1.01 13.91 16.18; H140 4.32 13.61 16.24; H141 3.21 13.87 17.59; H142 3.27 15.05 16.27; H143 0.15 13.31 15.88; H144 0.98 14.93 15.77; H145 0.97 14.00 17.27", "the path's end": "O73 0.38 9.91 12.42; O76 -2.37 10.95 12.68; Hf83 2.13 9.06 13.22; Hf89 2.65 13.06 13.41; Hf92 5.14 10.57 13.72; O94 0.68 12.47 13.67; Hf97 -0.65 10.89 14.02; O100 -1.72 8.87 14.10; O103 -1.70 12.78 14.30; O107 1.47 10.14 14.93; Sn109 2.58 11.09 16.25; C110 -2.26 11.19 16.70; N111 -1.05 10.66 16.10; C112 -0.80 9.36 16.71; H113 -2.18 11.22 17.80; H114 -3.14 10.55 16.49; H115 -2.49 12.20 16.35; H116 0.07 8.88 16.28; H117 -1.66 8.69 16.58; H118 -0.65 9.45 17.80; C119 5.64 11.46 16.79; N120 4.66 10.55 16.15; C121 4.81 9.21 16.78; H122 5.85 12.32 16.15; H123 6.58 10.90 16.88; H124 5.35 11.79 17.79; H125 4.91 9.28 17.86; H126 3.96 8.57 16.55; H127 5.72 8.73 16.38; C128 0.79 11.40 18.73; N129 2.12 11.12 18.22; C130 3.02 10.72 19.27; H131 0.81 12.29 19.38; H132 0.08 11.56 17.92; H133 0.41 10.56 19.34; H134 2.97 11.44 20.09; H135 4.05 10.69 18.93; H136 2.77 9.73 19.69; C137 3.40 13.98 16.50; N138 2.38 13.18 15.77; C139 1.07 13.66 16.28; H140 4.40 13.70 16.19; H141 3.31 13.84 17.58; H142 3.23 15.04 16.28; H143 0.26 13.00 15.99; H144 0.92 14.69 15.91; H145 1.08 13.72 17.37"}, "notes_on_the_results": {"doubts": ["The path's start lies 0.56 eV above the adsorbed complex. No path up to it was converged, so a higher saddle may lie there. Or a much easier way may start from that complex.", "At the path's start Sn109–N111 parted already. No saddle was located for that, and one may lie higher.", "In the saddle the molecule comes within 2.9 Å of its periodic image, so the values are those of a crowded layer."]}, "run_times": ["search for the step's paths with the learned potential PET-MAD and D3(BJ) (145 atoms): 11,105 s on 16 vCPUs (AMD EPYC).", "first guesses at the step's saddles with the learned potential PET-MAD and D3(BJ) (145 atoms): 907 s on 16 vCPUs (AMD EPYC).", "searches for saddles and their ends with a learned potential, and not DFT, 3 runs (145 atoms): 56 to 449 s each on one shared H100.", "turning groups about their bonds, with no energies: 5 s on 4 vCPUs (AMD EPYC).", "relaxations with a learned potential, and not DFT, 2 runs (145 atoms): 51 to 78 s each on one shared H100.", "checks of the proposed structures with the learned potential PET-MAD and D3(BJ), 2 runs (145 atoms): 44 to 2,671 s each on 8 vCPUs (AMD EPYC).", "r²SCAN+rVV10 relaxation in our DFT code, with the learned potential PET-MAD choosing the steps, 9 runs (108 to 145 atoms): 40 to 264 s each on 16 vCPUs (AMD EPYC, Intel Xeon).", "r²SCAN+rVV10 single point in our DFT code, with a search for lower electronic states, 12 runs (108 to 145 atoms): 84 to 655 s each on 16 vCPUs (AMD EPYC, Intel Xeon).", "r²SCAN+rVV10 relaxation of a molecule in our DFT code, with the learned potential PET-MAD choosing the steps (37 atoms): 37 s on 16 vCPUs (AMD EPYC).", "r²SCAN+rVV10 single point of a molecule in our DFT code, with a search for lower electronic states (37 atoms): 30 s on 16 vCPUs (AMD EPYC).", "r²SCAN+rVV10 search for saddles and their ends in our DFT code, with the learned potential PET-MAD choosing the steps (145 atoms): 7,830 s on 16 vCPUs (Intel Xeon).", "search for the lowest product with the learned potential PET-MAD and D3(BJ) (145 atoms): 605 s on 16 vCPUs (Intel Xeon).", "rev-vdW-DF2 single point in our DFT code, with a search for lower electronic states, 2 runs (108 to 145 atoms): 39 to 80 s each on 16 vCPUs (AMD EPYC).", "RPBE single point in our DFT code, with a search for lower electronic states, 2 runs (108 to 145 atoms): 36 to 65 s each on 16 vCPUs (AMD EPYC).", "HSE06-D3(BJ) single point in our DFT code, with a search for lower electronic states (145 atoms): 25 s on one H100.", "ωB97M-V single point in our DFT code, with a search for lower electronic states (145 atoms): 51 s on one H100.", "rev-vdW-DF2 single point of a molecule in our DFT code, with a search for lower electronic states (37 atoms): 29 s on 16 vCPUs (AMD EPYC).", "RPBE single point of a molecule in our DFT code, with a search for lower electronic states (37 atoms): 18 s on 16 vCPUs (AMD EPYC).", "HSE06-D3(BJ) single point of a molecule in our DFT code, with a search for lower electronic states (37 atoms): 10 s on one H200.", "ωB97M-V single point of a molecule in our DFT code, with a search for lower electronic states (37 atoms): 23 s on one H200.", "HSE06-D3(BJ) single point in our DFT code, with a search for lower electronic states (108 atoms): 21 s on one H200.", "ωB97M-V single point in our DFT code, with a search for lower electronic states (108 atoms): 51 s on one H200.", "rev-vdW-DF2 single points on 3 structures in our DFT code, with a search for lower electronic states (145 atoms): 236 s on 16 vCPUs (AMD EPYC).", "RPBE single points on 3 structures in our DFT code, with a search for lower electronic states (145 atoms): 355 s on 16 vCPUs (Intel Xeon).", "HSE06-D3(BJ) single points on 3 structures in our DFT code, with a search for lower electronic states (145 atoms): 81 s on one H100.", "ωB97M-V single points on 3 structures in our DFT code, with a search for lower electronic states (145 atoms): 148 s on one H100.", "r²SCAN+rVV10 force constants by finite differences in our DFT code, 5 runs (37 to 145 atoms): 638 to 2,135 s each on 16 vCPUs (AMD EPYC, Intel Xeon)."]}